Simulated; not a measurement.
{"material": "amorphous Ti₀.₈Ga₀.₂O₁.₉ on GaAs", "family": "amorphous insulators on silicon, germanium and other cubic channels", "design": {"channel": "GaAs", "host": "Ti", "guest": "Ga", "share": 0.2, "nitrogen": 0}, "what": "one cell of amorphous Ti₀.₈Ga₀.₂O₁.₉", "formula": "Ga8Ti32O76", "method": "Quenched from the melt with the learned potential PET-MAD, which also gave the vibrations, and relaxed with its cell in r²SCAN (our DFT code). The gap with vibrations is from one snapshot, so its difference from the gap at rest is noisy. A gap is at Γ. It passes over one filled level for every 20 anions, and up to as many empty ones that are spread over fewer than ten atoms. The number of empty levels that are passed over is 1 in r²SCAN, 1 in HSE06, and in dielectric-dependent PBE0 1 at rest and 4 in the snapshot. So those four gaps may not all end on the same level. With 1 empty level passed over in each, and the same filled ones, the gaps would be 3.46, 4.67, 5.30 and 4.99 eV. Our DFT code is version 0.2.0, and VASP is version 6.6.1, in our patched build r10. PET-MAD gives forces in two ways, as the gradient of its energy and by a quicker direct prediction, which needn't agree with it. This cell was quenched with the gradient, and the glasses in the method's own check against measurements with the direct forces. The optical permittivity is from r²SCAN in VASP.", "check_against_measurements": {"summary": "This method failed its check, against internal photoemission from one group on 12 channels and photoemission from seven groups on silicon. Between channels, a change in the insulator's conduction edge over the channel's valence edge was 0.68 eV off (root mean square), where 0.5 was allowed and predicting no change gives 0.70. A change of insulator was 0.69 eV off for electrons, against 0.64, and 0.87 for holes, against 0.92. Without silica, both were about twice as far off as predicting no change. Against internal photoemission, the conduction edges of insulators other than silica lay 0.5 eV too low on silicon, on average, and 0.5 eV too high on germanium. Barriers for holes were 0.7 eV too high on average, and Al₂O₃'s and HfO₂'s on silicon 0.9 to 2.3 eV too high. Nine of the alloy channels weren't compared, SiGe among them. The channel's gap, which the barrier for electrons subtracts, is unchecked, as are the density, the permittivity and the bonds.", "properties": {}}, "caveats": ["By our own rule, a cell is partly crystallised if its cations' strongest Bragg peak is over half a perfect crystal's. Glassy ones have 0.15 to 0.4 of it, and some lie between.", "The hybrid's gaps of these glasses can miss those of real films by about 2 eV either way. Silica's is 9.9 eV against a measured 8.9 (Afanas'ev and Stesmans, 2000)."], "quench_ps": 14.7, "partly_crystallised": false, "density_g_cm3": 3.405, "optical_permittivity_zz": 4.243, "gap_ev": {"r2scan": 3.458, "hse06": 4.673, "dielectric_dependent_pbe0": 5.3, "dielectric_dependent_pbe0_with_vibrations": 5.164}, "cations": {"Ga": {"anions_around": 4.25, "median_bond_angstrom": 1.865}, "Ti": {"anions_around": 5.0, "median_bond_angstrom": 1.907}}, "largest_force_left_ev_angstrom": 0.021, "structure_from_learned_potential": {"lattice_angstrom": [[11.763, 0.0, 0.0], [0.0, 11.763, 0.0], [0.0, 0.0, 11.763]], "sites_fractional": [["O", 0.3558, 0.9391, 0.2725], ["O", 0.2605, 0.5339, 0.4325], ["O", 0.4522, 0.9031, 0.6133], ["O", 0.1047, 0.5558, 0.0251], ["Ti", 0.2699, 0.4198, 0.5505], ["O", 0.427, 0.1253, 0.639], ["O", 0.0965, 0.1308, 0.0851], ["Ti", 0.1731, 0.248, 0.1682], ["Ti", 0.0084, 0.2626, 0.4268], ["Ti", 0.1753, 0.7389, 0.6086], ["O", 0.1899, 0.0756, 0.6831], ["Ga", 0.8508, 0.8503, 0.6347], ["Ti", 0.0951, 0.9375, 0.7342], ["O", 0.7992, 0.0916, 0.8824], ["Ti", 0.3699, 0.6907, 0.908], ["O", 0.9152, 0.6423, 0.1567], ["Ti", 0.7768, 0.3446, 0.5893], ["Ti", 0.6413, 0.3878, 0.2401], ["Ti", 0.1146, 0.213, 0.6918], ["Ti", 0.0781, 0.5527, 0.4225], ["O", 0.456, 0.6375, 0.278], ["O", 0.4955, 0.2491, 0.9727], ["O", 0.1326, 0.3952, 0.1746], ["O", 0.6256, 0.0448, 0.5463], ["Ti", 0.583, 0.1425, 0.649], ["Ti", 0.075, 0.6825, 0.8876], ["O", 0.4823, 0.1417, 0.3742], ["O", 0.8427, 0.6946, 0.6264], ["O", 0.9648, 0.9364, 0.1305], ["O", 0.6869, 0.2621, 0.3255], ["O", 0.2214, 0.7245, 0.9267], ["Ga", 0.4699, 0.5767, 0.1338], ["O", 0.7122, 0.4848, 0.5778], ["O", 0.328, 0.5185, 0.9154], ["O", 0.8246, 0.796, 0.2572], ["O", 0.9147, 0.4131, 0.1285], ["Ti", 0.4445, 0.7524, 0.6794], ["Ti", 0.715, 0.9626, 0.8744], ["O", 0.5116, 0.3934, 0.3285], ["O", 0.5384, 0.8554, 0.4022], ["O", 0.592, 0.7368, 0.6118], ["O", 0.3013, 0.1864, 0.2236], ["O", 0.1399, 0.7954, 0.4727], ["O", 0.2752, 0.003, 0.4683], ["O", 0.1254, 0.5945, 0.2725], ["Ti", 0.0634, 0.1376, 0.9263], ["O", 0.1518, 0.3702, 0.6619], ["O", 0.0658, 0.9909, 0.8765], ["O", 0.9317, 0.575, 0.3846], ["O", 0.9643, 0.7557, 0.9691], ["O", 0.5564, 0.8221, 0.1746], ["O", 0.1741, 0.2113, 0.8549], ["Ti", 0.2909, 0.6008, 0.2966], ["Ti", 0.323, 0.0113, 0.6099], ["O", 0.7566, 0.324, 0.918], ["O", 0.6928, 0.3002, 0.112], ["Ti", 0.4948, 0.2818, 0.434], ["O", 0.5938, 0.2811, 0.5553], ["O", 0.0925, 0.5875, 0.5814], ["O", 0.8906, 0.0502, 0.342], ["O", 0.083, 0.4007, 0.4385], ["Ga", 0.4485, 0.7999, 0.2857], ["Ti", 0.4124, 0.0829, 0.2511], ["O", 0.2351, 0.8807, 0.6682], ["Ga", 0.798, 0.9168, 0.3515], ["O", 0.1117, 0.9698, 0.2919], ["O", 0.9501, 0.2488, 0.9518], ["O", 0.3237, 0.6958, 0.6028], ["O", 0.2878, 0.7552, 0.3152], ["O", 0.9758, 0.9391, 0.6421], ["O", 0.0632, 0.2038, 0.2888], ["O", 0.8996, 0.3879, 0.6783], ["O", 0.6988, 0.0001, 0.2557], ["O", 0.5588, 0.4563, 0.1009], ["Ti", 0.0244, 0.5268, 0.1503], ["Ti", 0.7169, 0.6384, 0.5643], ["Ti", 0.6192, 0.9413, 0.1206], ["Ti", 0.8474, 0.295, 0.0651], ["O", 0.5784, 0.9362, 0.9627], ["O", 0.5922, 0.0448, 0.7834], ["Ga", 0.4673, 0.9774, 0.8618], ["Ti", 0.8878, 0.8104, 0.0927], ["O", 0.5155, 0.059, 0.1418], ["Ga", 0.7657, 0.1417, 0.2751], ["O", 0.3746, 0.4727, 0.6406], ["Ti", 0.4195, 0.4624, 0.7952], ["O", 0.5597, 0.4372, 0.8525], ["O", 0.7638, 0.8824, 0.501], ["O", 0.7295, 0.5122, 0.2554], ["Ga", 0.0292, 0.4775, 0.6857], ["Ti", 0.6015, 0.354, 0.9786], ["O", 0.7643, 0.8869, 0.0296], ["Ti", 0.2183, 0.8973, 0.3676], ["O", 0.3446, 0.3087, 0.4838], ["O", 0.2628, 0.3052, 0.0307], ["O", 0.9833, 0.1757, 0.7588], ["O", 0.0713, 0.1914, 0.5393], ["O", 0.7601, 0.8797, 0.7598], ["O", 0.8606, 0.2936, 0.4681], ["O", 0.3692, 0.3133, 0.7967], ["Ti", 0.0028, 0.0578, 0.218], ["O", 0.721, 0.6691, 0.417], ["O", 0.3197, 0.5251, 0.1568], ["O", 0.3541, 0.0716, 0.897], ["Ti", 0.8375, 0.2261, 0.821], ["Ti", 0.5953, 0.8892, 0.5307], ["Ga", 0.2372, 0.4621, 0.0381], ["O", 0.4517, 0.629, 0.78], ["O", 0.04, 0.5535, 0.816], ["O", 0.8703, 0.1672, 0.1583], ["Ti", 0.816, 0.6328, 0.298], ["O", 0.0815, 0.7697, 0.7466], ["O", 0.4168, 0.8306, 0.822], ["O", 0.7371, 0.2255, 0.6977], ["O", 0.4535, 0.6883, 0.0298], ["Ti", 0.3457, 0.224, 0.9162]]}, "structure_after_r2scan": {"lattice_angstrom": [[11.559, -0.143, 0.197], [-0.143, 11.671, 0.068], [0.197, 0.068, 11.955]], "sites_fractional": [["O", 0.3525, 0.9363, 0.2707], ["O", 0.2591, 0.5214, 0.4356], ["O", 0.4465, 0.8992, 0.604], ["O", 0.1066, 0.5616, 0.0282], ["Ti", 0.2933, 0.4189, 0.5565], ["O", 0.4246, 0.1217, 0.6414], ["O", 0.0993, 0.1321, 0.085], ["Ti", 0.1773, 0.2484, 0.1665], ["Ti", 0.002, 0.2427, 0.4291], ["Ti", 0.1618, 0.7323, 0.6119], ["O", 0.1914, 0.0716, 0.6862], ["Ga", 0.8483, 0.8562, 0.6312], ["Ti", 0.0905, 0.9335, 0.7374], ["O", 0.7973, 0.1009, 0.8803], ["Ti", 0.3699, 0.6913, 0.9067], ["O", 0.922, 0.6492, 0.165], ["Ti", 0.7667, 0.3361, 0.5905], ["Ti", 0.6383, 0.3953, 0.2316], ["Ti", 0.1198, 0.2102, 0.6912], ["Ti", 0.0706, 0.5425, 0.4262], ["O", 0.4588, 0.6382, 0.2741], ["O", 0.4982, 0.2522, 0.9699], ["O", 0.1296, 0.3946, 0.1703], ["O", 0.6273, 0.0435, 0.5477], ["Ti", 0.5818, 0.1379, 0.6517], ["Ti", 0.0711, 0.6757, 0.8889], ["O", 0.4834, 0.1359, 0.3739], ["O", 0.8399, 0.6996, 0.6218], ["O", 0.9676, 0.9389, 0.1277], ["O", 0.6795, 0.2684, 0.3251], ["O", 0.2183, 0.7265, 0.9162], ["Ga", 0.4719, 0.5847, 0.1296], ["O", 0.7206, 0.4829, 0.5801], ["O", 0.3304, 0.5197, 0.9155], ["O", 0.8196, 0.8013, 0.2566], ["O", 0.9095, 0.4207, 0.1245], ["Ti", 0.4352, 0.7527, 0.6781], ["Ti", 0.7184, 0.9675, 0.8743], ["O", 0.5074, 0.3946, 0.3211], ["O", 0.5414, 0.8586, 0.3969], ["O", 0.5867, 0.738, 0.6092], ["O", 0.3078, 0.1911, 0.2205], ["O", 0.1318, 0.7918, 0.4777], ["O", 0.2692, 0.0013, 0.4664], ["O", 0.1274, 0.5883, 0.2785], ["Ti", 0.0619, 0.1364, 0.927], ["O", 0.1607, 0.3696, 0.6572], ["O", 0.06, 0.9891, 0.8779], ["O", 0.9265, 0.5788, 0.3879], ["O", 0.9594, 0.7505, 0.9704], ["O", 0.5584, 0.8248, 0.1727], ["O", 0.1764, 0.211, 0.8531], ["Ti", 0.2921, 0.5942, 0.3008], ["Ti", 0.3197, 0.0069, 0.6054], ["O", 0.7625, 0.3341, 0.9187], ["O", 0.6894, 0.2995, 0.111], ["Ti", 0.5141, 0.2768, 0.4244], ["O", 0.6055, 0.2775, 0.5513], ["O", 0.079, 0.58, 0.582], ["O", 0.8899, 0.0597, 0.342], ["O", 0.0583, 0.3911, 0.4296], ["Ga", 0.4486, 0.8009, 0.2868], ["Ti", 0.4129, 0.0831, 0.2506], ["O", 0.2303, 0.8757, 0.6674], ["Ga", 0.7944, 0.9226, 0.3489], ["O", 0.1067, 0.9639, 0.2937], ["O", 0.9538, 0.2537, 0.9486], ["O", 0.3105, 0.6841, 0.6133], ["O", 0.29, 0.7489, 0.3307], ["O", 0.9797, 0.9423, 0.6396], ["O", 0.0704, 0.1988, 0.2892], ["O", 0.8974, 0.3711, 0.6928], ["O", 0.698, 0.0054, 0.2547], ["O", 0.563, 0.465, 0.0956], ["Ti", 0.0248, 0.5297, 0.1547], ["Ti", 0.714, 0.638, 0.5653], ["Ti", 0.6235, 0.9465, 0.1182], ["Ti", 0.8487, 0.2983, 0.0615], ["O", 0.5773, 0.9412, 0.9649], ["O", 0.5913, 0.041, 0.7812], ["Ga", 0.4655, 0.9771, 0.8663], ["Ti", 0.8873, 0.813, 0.0928], ["O", 0.5183, 0.0646, 0.1416], ["Ga", 0.7632, 0.1497, 0.2738], ["O", 0.4023, 0.4748, 0.6393], ["Ti", 0.4288, 0.4655, 0.7953], ["O", 0.5685, 0.4436, 0.8513], ["O", 0.7659, 0.8846, 0.4979], ["O", 0.7275, 0.5203, 0.2525], ["Ga", 0.0287, 0.4673, 0.6902], ["Ti", 0.6055, 0.3601, 0.9774], ["O", 0.7668, 0.8929, 0.0291], ["Ti", 0.2132, 0.8931, 0.371], ["O", 0.364, 0.3067, 0.4895], ["O", 0.2647, 0.3074, 0.028], ["O", 0.9864, 0.172, 0.7609], ["O", 0.0744, 0.1884, 0.5418], ["O", 0.7637, 0.8839, 0.7606], ["O", 0.8527, 0.2745, 0.4771], ["O", 0.3764, 0.3142, 0.7947], ["Ti", 0.0072, 0.0581, 0.2179], ["O", 0.7142, 0.6696, 0.4202], ["O", 0.3204, 0.5264, 0.1568], ["O", 0.3518, 0.0712, 0.9038], ["Ti", 0.8425, 0.2421, 0.8147], ["Ti", 0.5945, 0.8877, 0.5253], ["Ga", 0.2373, 0.4645, 0.04], ["O", 0.456, 0.6333, 0.7808], ["O", 0.0456, 0.5425, 0.8185], ["O", 0.8724, 0.1737, 0.158], ["Ti", 0.815, 0.6394, 0.302], ["O", 0.0684, 0.7643, 0.7484], ["O", 0.4152, 0.8331, 0.8178], ["O", 0.7274, 0.2264, 0.7078], ["O", 0.4507, 0.6963, 0.0273], ["Ti", 0.3468, 0.2252, 0.915]]}, "run_times": ["r²SCAN and HSE06 on the channel's crystal in our DFT code (8 atoms): 46 s on 16 vCPUs (Intel Xeon).", "melt and quench of the insulator on the channel with PET-MAD, 10 runs (245 atoms): 866 to 1,186 s each on 16 vCPUs (Intel Xeon).", "r²SCAN relaxation of the stack in our DFT code, 10 runs (245 atoms): 267 to 731 s each on 16 vCPUs (Intel Xeon).", "melt, quench and vibrations of the glass with PET-MAD, on its energy's gradient, 6 runs (116 atoms): 4,272 to 4,612 s each on 4 vCPUs (AMD EPYC).", "r²SCAN relaxation of the glass in our DFT code, 6 runs (116 atoms): 158 to 660 s each on 16 vCPUs (AMD EPYC).", "levels of the glass in our DFT code, once with HSE06 and twice with dielectric-dependent PBE0, 6 runs (116 atoms): 365 to 1,112 s each on 16 vCPUs (AMD EPYC, Intel Xeon)."]}